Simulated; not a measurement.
{"formula": "W2Be17", "space_group": "R-3m", "property": "Bader charges", "method": {"name": "r²SCAN, with Bader's analysis of the density", "program": "our DFT code", "known_error": "In our tests on over 100 crystals, our DFT code's and VASP's mean charges of an element differed by 0.01 e in the median, and by about 0.3 e at most, in perchlorates, where our DFT code's match a calculation with all the electrons."}, "notes": ["A Bader charge is not an oxidation state: in a salt it's usually smaller, and in an alloy it also counts how the atoms share the space.", "Our own script averages the atoms' charges, and gives any maximum of the density on a bond between two like atoms of a non-metal or metalloid to those atoms.", "Electrons between the atoms, as in an electride, count as an atom's unless the density has a maximum there.", "The values leave out spin–orbit coupling."], "caution": "Some of these results are doubtful; see the notes after them.", "values": {"mean_charges_e": {"W": -1.25, "Be": null}, "mean_basin_volumes_Å3": {"W": 21.8, "Be": 3.4}, "electrons_outside_the_atoms_per_formula_unit": null}, "structure": {"cell": {"a": 7.272, "c": 10.536}, "sites": [["W", "6c", 0, 0, 0.3405], ["Be", "6c", 0, 0, 0.1006], ["Be", "9d", 0.5, 0, 0.5], ["Be", "18f", 0.3013, 0, 0], ["Be", "18h", 0.163, 0.837, 0.487]], "relaxed_in": "r²SCAN", "starting_structure": "a calculated one from the Alexandria database"}, "ground_state": {"method": "r²SCAN", "program": "our DFT code", "energy_above_hull_meV_per_atom": 26, "magnetic_order": "none"}, "notes_on_the_results": {"notes": ["The density has maxima away from the nuclei, whose 17.00 electrons per formula unit belong to no atom.", "Some are so faint that a small change of the density could remove them. Be has +1.15 e with them and about +0.15 without, so its charge is not settled.", "The basins leave out 37% of the cell, where the density is under 0.001 electrons per bohr³ or belongs to no atom."]}, "run_times": {"this_property": ["Our DFT code, r²SCAN single point with Bader charges (19 atoms, 9×9×9 k-mesh): 2.8 min on 16 vCPUs (Intel Xeon)."]}}